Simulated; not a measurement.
{"formula": "Ba2Cu4BiSb3", "space_group": "P-4m2", "property": "Bader charges", "method": {"name": "r²SCAN, with Bader's analysis of the density", "program": "our DFT code", "known_error": "In our tests on over 100 crystals, our DFT code's and VASP's mean charges of an element differed by 0.01 e in the median, and by about 0.3 e at most, in perchlorates, where our DFT code's match a calculation with all the electrons."}, "notes": ["Sites are numbered by element in the order of the structure's list, and are given only where an element's atoms differ by 0.05 e or more.", "A Bader charge is not an oxidation state: in a salt it's usually smaller, and in an alloy it also counts how the atoms share the space.", "Our own script averages the atoms' charges, and gives any maximum of the density on a bond between two like atoms of a non-metal or metalloid to those atoms.", "Electrons between the atoms, as in an electride, count as an atom's unless the density has a maximum there.", "The values leave out spin–orbit coupling."], "structure": {"cell": {"a": 4.722, "c": 10.813}, "sites": [["Ba", "2g", 0, 0.5, 0.2348], ["Cu", "1a", 0, 0, 0], ["Cu", "1b", 0.5, 0.5, 0], ["Cu", "2g", 0, 0.5, 0.6334], ["Bi", "1c", 0.5, 0.5, 0.5], ["Sb", "1d", 0, 0, 0.5], ["Sb", "2g", 0, 0.5, 0.8763]], "relaxed_in": "r²SCAN", "starting_structure": "a calculated one from the Alexandria database"}, "values": {"mean_charges_e": {"Ba": 1.28, "Cu": -0.1, "Bi": -0.23, "Sb": -0.64}, "charges_of_unlike_sites_e": {"Cu1": -0.05, "Cu2": -0.05, "Cu3": -0.15, "Sb1": -0.45, "Sb2": -0.73}, "mean_basin_volumes_Å3": {"Ba": 26.3, "Cu": 16.9, "Bi": 29.5, "Sb": 30.5}}, "ground_state": {"method": "r²SCAN", "program": "our DFT code", "energy_above_hull_meV_per_atom": 17, "magnetic_order": "none"}, "run_times": {"this_property": ["Our DFT code, r²SCAN single point with Bader charges (10 atoms, 384 k-points): 54 s on 4 vCPUs (AMD EPYC)."]}}